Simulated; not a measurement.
{"series": "Zr on La's site in different crystals", "what_changes": "the host, in order of its band gap", "about": "These values are gathered from the members' own records, and the series may have further members that aren't given here. A pair of members is compared in the methods that have both. The methods disagree on it if two put it in opposite orders, each by more than any stated margin, and it's otherwise too close to tell if one is within that margin. Signs are counted likewise. A percentage is null where the mean size is within the margin. Agreement between methods doesn't show that they're right.", "quantities": [{"quantity": "formation energy from the elements at 0 K, with the Fermi level in mid-gap, in eV", "methods_and_checks": ["The guest comes from its element at 0 K, and any atom that it replaces returns to its own, so no compound limits their chemical potentials. The Fermi level is in the middle of HSE06's gap, and each method has its own lowest charge there. The elements have r²SCAN's structures and magnetic orders in each method, but for weak moments and moves worth under 0.05 eV, and any change that r²SCAN found in a larger supercell is added in each. Unless it's noted otherwise, the r²SCAN and rev-vdW-DF2 values are VASP's, shifted by our DFT code's difference from it on single points in r²SCAN. The HSE06 value comes from the same code and supercells as its levels, with no dispersion forces. The rev-vdW-DF2 value comes from single points in VASP on r²SCAN's structures and spins, at each charge within 0.5 eV of the lowest in r²SCAN. HSE06's and rev-vdW-DF2's formation energies haven't been checked against measurements."], "members": [{"member": "La2O3 (Ia-3)", "note": "HSE06's value rests on elemental La and Zr, and a hybrid is poorly suited to a metal with partly filled d bands.", "r²SCAN": -0.68, "HSE06": -0.63, "rev-vdW-DF2": -0.43}, {"member": "La2O3 (P-3m1)", "note": "HSE06's value rests on elemental La and Zr, and a hybrid is poorly suited to a metal with partly filled d bands.", "r²SCAN": -0.19, "HSE06": -0.23, "rev-vdW-DF2": 0.06}, {"member": "LaAlO3 (R-3c)", "note": "HSE06's value rests on elemental La and Zr, and a hybrid is poorly suited to a metal with partly filled d bands.", "r²SCAN": 1.7, "HSE06": 1.67, "rev-vdW-DF2": 1.68}], "agreement": {"margin": 0.1, "all methods": {"on_each_member's_sign": {"agree": 2, "disagree": 0, "too_close_to_tell": 1}, "on_each_pair's_order": {"agree": 3, "disagree": 0}}, "HSE06 against r²SCAN": {"on_each_member's_sign": {"agree": 3, "disagree": 0}, "on_each_pair's_order": {"agree": 3, "disagree": 0}, "mean_difference": -0.00667, "mean_absolute_difference_as_percent_of_the_mean_size": 4.7, "mean_absolute_difference_in_changes_between_members_as_percent_of_their_mean_size": 3.8}, "rev-vdW-DF2 against r²SCAN": {"on_each_member's_sign": {"agree": 2, "disagree": 0, "too_close_to_tell": 1}, "on_each_pair's_order": {"agree": 3, "disagree": 0}, "mean_difference": 0.16, "mean_absolute_difference_as_percent_of_the_mean_size": 20.2, "mean_absolute_difference_in_changes_between_members_as_percent_of_their_mean_size": 11.3}}}, {"quantity": "the donor level, at which it stops being positive, in eV below the conduction-band bottom", "methods_and_checks": ["Each member is one guest atom in a supercell at one k-point, corrected for the cell's size, and usually by a larger cell in r²SCAN, which in narrow gaps has four. With VASP its structures were searched for in PBEsol and relaxed in r²SCAN, with rVV10 where that is named. The hybrids HSE06 and DD-RSH-CAM, in our DFT code, start mainly from those and from each other's, and r²SCAN's levels are set against HSE06's band edges, so the three aren't independent. Spin–orbit coupling is left out. Where an element has several sites, members may be on different ones. A value that isn't settled is left out, and the members' own records have further doubts. On 104 measured levels r²SCAN was 14% of the gap off on average, which passed our mark. It missed on 3d metals on a site and in Ge. On 105 measured levels HSE06 was 13% of the gap off on average, which passed our mark. It missed on 3d metals on a site, on interstitials and in Ge. On 98 measured levels DD-RSH-CAM was 16% of the gap off on average, which passed our mark. It missed on 3d metals on a site, on interstitials, in Ge, on single acceptors, on interstitial hydrogen and on 3d metals. The tests of the method as it's run here weren't blind: the calculation, and our rules for which values count, were refined after results on those cases had been seen, though nothing was fitted to them. In earlier blind tests against measurement, all three passed our mark on hydrogen and missed it on single donors, and r²SCAN passed it on 3d metals and missed it on single acceptors. A level in the gap is never negative, so the tally of signs says nothing here."], "members": [{"member": "La2O3 (P-3m1)", "note": "It is (+1/−1) in r²SCAN. It isn't settled in HSE06 and DD-RSH-CAM.", "r²SCAN": 0.57}, {"member": "LaAlO3 (R-3c)", "r²SCAN": 0.87, "HSE06": 1.0, "DD-RSH-CAM": 1.35}]}, {"quantity": "the acceptor level, at which it turns negative, in eV above the valence-band top", "methods_and_checks": ["Each member is one guest atom in a supercell at one k-point, corrected for the cell's size, and usually by a larger cell in r²SCAN, which in narrow gaps has four. With VASP its structures were searched for in PBEsol and relaxed in r²SCAN, with rVV10 where that is named. The hybrids HSE06 and DD-RSH-CAM, in our DFT code, start mainly from those and from each other's, and r²SCAN's levels are set against HSE06's band edges, so the three aren't independent. Spin–orbit coupling is left out. Where an element has several sites, members may be on different ones. A value that isn't settled is left out, and the members' own records have further doubts. On 104 measured levels r²SCAN was 14% of the gap off on average, which passed our mark. It missed on 3d metals on a site and in Ge. On 105 measured levels HSE06 was 13% of the gap off on average, which passed our mark. It missed on 3d metals on a site, on interstitials and in Ge. On 98 measured levels DD-RSH-CAM was 16% of the gap off on average, which passed our mark. It missed on 3d metals on a site, on interstitials, in Ge, on single acceptors, on interstitial hydrogen and on 3d metals. The tests of the method as it's run here weren't blind: the calculation, and our rules for which values count, were refined after results on those cases had been seen, though nothing was fitted to them. In earlier blind tests against measurement, all three passed our mark on hydrogen and missed it on single donors, and r²SCAN passed it on 3d metals and missed it on single acceptors. A level in the gap is never negative, so the tally of signs says nothing here."], "members": [{"member": "La2O3 (P-3m1)", "note": "It is (+1/−1) in r²SCAN. It isn't settled in HSE06 and DD-RSH-CAM.", "r²SCAN": 4.71}, {"member": "LaAlO3 (R-3c)", "r²SCAN": 5.3, "HSE06": 5.41, "DD-RSH-CAM": 6.15}]}]}